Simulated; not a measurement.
{"formula": "Pa2CI2", "space_group": "P-3m1", "property": "relaxed structure and formation energy", "method": {"name": "r²SCAN+rVV10", "program": "dft", "known_error": "On compounds of Pa to Cm in our tests, with or without rVV10, it missed over 50 measured formation enthalpies by 0.07 to 0.08 eV per atom and 147 volumes by 2.2% on average. Its competing phases and elements may have used any of our builds. Put on one zero, their energies agreed within 0.13 meV per atom in nine of ten, but about one magnetic run in fifty ended in another state."}, "notes": ["A learned potential took the relaxation's first steps, and DFT finished it. No distortion of lower symmetry was looked for, except any that an order of spins or orbitals brings, so the crystal may be unstable against one.", "The values with spin–orbit coupling rest on a further run, with no atom moved. All the others leave it out. With Pa to Cm we haven't tested the coupling's effect on the formation energy against measurement, and it can differ much between functionals and between programs.", "The hull is built from a list of measured and predicted phases of these elements, in the same method. Most of those were relaxed by a learned potential and then loosely by DFT, which in a few left the potential's cell as it was.", "In our tests the cohesive energies of Th to Cm missed by up to 1 eV per atom.", "The states at the Fermi level are averaged over about 0.1 eV.", "Our list of phases has no other structure of this formula, so none was compared.", "Few compounds of Pa have been made, so a missing competing phase is likelier than usual.", "Protactinium has no stable isotope, so this crystal is radioactive.", "DFT can miss strong correlation in the 5f bands of protactinium, so the real states at the Fermi level may be quite different."], "values": {"formation_energy_eV_per_atom": -0.822, "energy_above_hull_meV_per_atom": 39, "cohesive_energy_eV_per_atom": 5.69, "band_gap_eV": 0.0, "states_at_fermi_level_per_eV_per_atom": 0.69, "unenhanced_sommerfeld_coefficient_mJ_per_K2_per_mol_of_atoms": 1.63, "density_g_per_cm3": 9.25, "volume_Å3_per_atom": 26.12, "magnetic_order": "none", "formation_energy_with_spin_orbit_eV_per_atom": -0.84, "band_gap_with_spin_orbit_eV": 0.0, "states_at_fermi_level_with_spin_orbit_per_eV_per_atom": 0.75, "dimensions_of_bonding": 2, "is_polar": false, "nearest_neighbours_Å": {"Pa–C": 2.53, "Pa–I": 3.15}, "neighbours": {"Pa": "3 C at 2.53 Å, 3 I at 3.15 Å and 3 Pa at 3.40 Å [PaC₃I₃ octahedron, angles 73 to 96°]", "C": "6 Pa at 2.53 Å", "I": "3 Pa at 3.15 Å"}, "lowest_mixture_of_other_formulas": [{"formula": "PaCI", "space_group": "P4/nmm", "share_of_atoms": 0.6, "formation_energy_eV_per_atom": -0.938, "structure_is_from": "our own calculations"}, {"formula": "PaI3", "space_group": "Cmcm", "share_of_atoms": 0.267, "formation_energy_eV_per_atom": -1.118, "structure_is_by_analogy": true}, {"formula": "Pa", "share_of_atoms": 0.133}], "energy_above_that_mixture_meV_per_atom": 39}, "structure": {"cell": {"a": 3.755, "c": 10.697}, "sites": [["Pa", "2d", "1/3", "2/3", 0.1224], ["C", "1a", 0, 0, 0], ["I", "2d", "1/3", "2/3", 0.6634]], "relaxed_in": "r²SCAN+rVV10", "before_relaxation": {"source": "a guess, made by putting other elements into another crystal's structure, and relaxing or resizing it with learned potentials", "space_group": "P-3m1", "cell": {"a": 3.773, "c": 11.821}, "sites": [["Pa", "2d", "1/3", "2/3", 0.1113], ["C", "1a", 0, 0, 0], ["I", "2d", "1/3", "2/3", 0.694]]}}, "notes_on_the_results": {"notes": ["Through its 3 C and 3 I, Pa shares edges with 9 Pa, and corners with 3 Pa (Pa–C–Pa 180°).", "The strongest bonds, judged by their lengths, form layers, and the shortest contact between those is I–I at 4.11 Å.", "The formation energy is relative to tetragonal Pa, graphite and solid I₂.", "No lower state came from starting with parallel or opposed spins."]}, "run_times": {"relaxation_and_ground_state": ["The learned potential PET-MAD, first guess at the structure, which DFT may not use (5 atoms): 10 s on 4 vCPUs (AMD EPYC).", "r²SCAN+rVV10 single point, 7 runs (5 atoms): from 7 s (432 k-points, light settings) to 17 s (432 k-points, spin-polarised, light settings) on 4 vCPUs (AMD EPYC), summing to 79 s.", "r²SCAN+rVV10 single point, 4 runs (10 atoms, spin-polarised, light settings): from 10 s (216 k-points) to 16 s (288 k-points) on 16 vCPUs, summing to 48 s.", "r²SCAN+rVV10 relaxation, 3 runs (5 atoms): from 4 s (400 k-points, 2 steps) to 11 s (845 k-points, 5 steps) on 16 vCPUs, summing to 24 s.", "r²SCAN+rVV10 single point with band energies (5 atoms, 432 k-points, bands at 184 k-points): 11 s on 16 vCPUs (Intel Xeon).", "r²SCAN+rVV10 single point with density of states (5 atoms, 144 k-points, 1,152-point k-mesh for the density of states): 12 s on 4 vCPUs (AMD EPYC).", "r²SCAN+rVV10+SOC single point with density of states (5 atoms, 144 k-points, 1,152-point k-mesh for the density of states): 15 s on 16 vCPUs (Intel Xeon).", "Together these used 33 vCPU-minutes."]}}